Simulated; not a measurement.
{"material": "β-Ga₂O₃/β-Al₁.₅In₀.₅O₃ on β-Al₀.₇₅In₀.₅Ga₀.₇₅O₃(010)", "family": "junctions of β-Ga₂O₃'s alloys", "design": {"substrate": "beta-Al0.75In0.5Ga0.75O3", "face": "010", "first": "beta-Ga2O3", "second": "beta-Al1.5In0.5O3"}, "junction": "β-Ga₂O₃/β-Al₁.₅In₀.₅O₃ on β-Al₀.₇₅In₀.₅Ga₀.₇₅O₃(010)", "structure": "β-gallia", "substrate": "β-Al₀.₇₅In₀.₅Ga₀.₇₅O₃", "face": "(010)", "method": {"program": "dft", "version": "0.2.0 for most permittivities and relaxations of superlattices", "settings": "PAW at 520 eV. Each layer is relaxed in r²SCAN as a strained bulk crystal. Its band edges are those of a dielectric-dependent hybrid, which is PBE0 with its share of exact exchange set once to the inverse of the layer's electronic permittivity in r²SCAN. r²SCAN adds the shifts from a finer k-mesh and from spin–orbit coupling. The potentials at the atoms of an r²SCAN superlattice line up the two layers, whose middles are held while the interfaces relax, and the barriers are the mean of its two interfaces'."}, "check_against_measurements": {"summary": "The barrier for electrons was compared with 10 measured junctions of β-(Al,Ga)₂O₃ on β-Ga₂O₃ (Bhuiyan et al., 2020, 2021 and 2023; Wakabayashi et al., 2018), each a valence offset from photoemission plus measured gaps, with up to 52% Al, which was rounded to eighths. Its mean error was 0.07 eV in a value and 0.12 eV in a change between two junctions, but nine of the ten come from one laboratory and are uncertain by 0.15 to 0.2 eV, and four are on (100), which isn't offered here since its calculated value depends by up to 0.2 eV on where the alloy's cell is cut. The barrier for holes, on which the type of alignment rests, failed its check, and the face's effect, alloys with In or more Al, other substrates and the gaps are unchecked.", "properties": {"barrier for electrons": {"bar": "met", "least_change_taken_as_resolved": "0.2 eV"}}, "failed": {"barrier for holes": "an error in a change of 0.133 eV, against a bar of 0.06 and 0.125 for predicting no change"}}, "warnings": "An alloy is one small ordered cell, the interfaces are undoped, and the atoms don't vibrate. Whether a layer could be grown, or would relax its strain, separate or take another structure, is untested.", "definitions": "The barrier for electrons is the second layer's conduction edge less the first's, and that for holes is the first's valence edge less the second's. Of the four methods, the last is the result, and the only one that the check against measurements speaks of. The substrate only sets the lattice in the plane. Strain is positive under tension, against a lattice that in an alloy is interpolated linearly between calculated ones.", "barriers_from_the_first_layer_into_the_second_eV": {"r²SCAN": {"electrons": 0.807, "holes": -0.103}, "HSE06": {"electrons": 0.683, "holes": -0.066}, "dielectric-dependent hybrid": {"electrons": 0.851, "holes": 0.263}, "that hybrid with spin–orbit coupling": {"electrons": 0.851, "holes": 0.264}}, "calculated_alignment": "straddling (type I)", "layers": [{"material": "β-Ga₂O₃", "is_an_ordered_model_of_an_alloy": false, "strains_along_the_cell_vectors_in_the_plane_percent": [0.59, 1.6], "principal_strains_in_the_plane_percent": [0.32, 2.24], "strain_along_the_growth_percent": -0.82, "mean_bonds_A": {"Ga–O": 2.008, "Ga–O in tetrahedra": 1.851}, "electronic_permittivity_r2scan": 3.8, "share_of_exact_exchange": 0.263, "orbitals_of_the_edges_r2scan": {"valence": {"O 2p": 0.985, "Ga 4p": 0.006, "Ga 3d": 0.007}, "conduction": {"O 2s": 0.313, "O 2p": 0.009, "Ga 4s": 0.662, "Ga 4p": 0.016}}, "gap_eV": {"r²SCAN": 2.876, "HSE06": 4.019, "dielectric-dependent hybrid": 4.866, "that hybrid with spin–orbit coupling": 4.866}, "structure_before_relaxing_A": {"symbols": ["O", "O", "O", "O", "O", "O", "O", "O", "O", "O", "O", "O", "Ga", "Ga", "Ga", "Ga", "Ga", "Ga", "Ga", "Ga"], "cell": [[5.843, 0.0, 0.0], [-2.785182, 12.134466, 0.0], [0.0, 0.0, 3.015961]], "positions": [[0.183175, 2.002187, 0.0], [2.807772, 2.099263, 0.0], [0.1202, 6.018695, 0.0], [2.937617, 6.115771, 0.0], [0.250045, 10.035203, 0.0], [2.874643, 10.132279, 0.0], [4.330208, 0.048538, 1.50798], [1.642636, 3.96797, 1.50798], [4.267234, 4.065046, 1.50798], [-1.209416, 8.06942, 1.50798], [1.415181, 8.166495, 1.50798], [-1.272391, 12.085928, 1.50798], [3.061336, 4.125718, 0.0], [-0.003518, 8.008747, 0.0], [1.389073, 1.941515, 1.50798], [1.668745, 10.192951, 1.50798], [4.394519, 1.092102, 0.0], [-1.336701, 11.042364, 0.0], [0.05589, 4.975131, 1.50798], [3.001927, 7.159335, 1.50798]]}, "structure_after_relaxing_A": {"symbols": ["O", "O", "O", "O", "O", "O", "O", "O", "O", "O", "O", "O", "Ga", "Ga", "Ga", "Ga", "Ga", "Ga", "Ga", "Ga"], "cell": [[5.843, 0.0, 0.0], [-2.785182, 12.134466, 0.0], [0.0, 0.0, 3.014116]], "positions": [[0.18099, 1.970762, 0.0], [2.820642, 2.111223, -0.0], [0.118287, 6.02848, 0.0], [2.93953, 6.105985, -0.0], [0.237175, 10.023243, 0.0], [2.876828, 10.163704, -0.0], [4.332121, 0.038752, 1.507058], [1.629766, 3.95601, 1.507058], [4.269419, 4.096471, 1.507058], [-1.211602, 8.037995, 1.507058], [1.428051, 8.178456, 1.507058], [-1.274304, 12.095713, 1.507058], [3.043526, 4.144857, 0.0], [0.014292, 7.989609, -0.0], [1.406883, 1.922376, 1.507058], [1.650934, 10.212089, 1.507058], [4.401121, 1.091081, -0.0], [-1.343304, 11.043385, 0.0], [0.049287, 4.976152, 1.507058], [3.00853, 7.158314, 1.507058]]}}, {"material": "β-Al₁.₅In₀.₅O₃", "is_an_ordered_model_of_an_alloy": true, "strains_along_the_cell_vectors_in_the_plane_percent": [1.23, 1.36], "principal_strains_in_the_plane_percent": [1.21, 1.42], "strain_along_the_growth_percent": -0.21, "mean_bonds_A": {"In–O": 2.152, "Al–O": 1.98, "Al–O in tetrahedra": 1.782}, "electronic_permittivity_r2scan": 3.23, "share_of_exact_exchange": 0.31, "orbitals_of_the_edges_r2scan": {"valence": {"O 2p": 0.97, "Al 3p": 0.02}, "conduction": {"O 2s": 0.277, "O 2p": 0.092, "In 5s": 0.329, "In 5p": 0.019, "Al 3s": 0.273, "Al 3p": 0.01}}, "gap_eV": {"r²SCAN": 3.58, "HSE06": 4.637, "dielectric-dependent hybrid": 5.98, "that hybrid with spin–orbit coupling": 5.982}, "structure_before_relaxing_A": {"symbols": ["O", "O", "O", "O", "O", "O", "O", "O", "O", "O", "O", "O", "In", "In", "Al", "Al", "Al", "Al", "Al", "Al"], "cell": [[5.843, 0.0, 0.0], [-2.785182, 12.134466, 0.0], [0.0, 0.0, 3.01134]], "positions": [[0.183175, 2.002187, 0.0], [2.807772, 2.099263, 0.0], [0.1202, 6.018695, 0.0], [2.937617, 6.115771, 0.0], [0.250045, 10.035203, 0.0], [2.874643, 10.132279, 0.0], [4.330208, 0.048538, 1.50567], [1.642636, 3.96797, 1.50567], [4.267234, 4.065046, 1.50567], [-1.209416, 8.06942, 1.50567], [1.415181, 8.166495, 1.50567], [-1.272391, 12.085928, 1.50567], [3.061336, 4.125718, 0.0], [-0.003518, 8.008747, 0.0], [1.389073, 1.941515, 1.50567], [1.668745, 10.192951, 1.50567], [4.394519, 1.092102, 0.0], [-1.336701, 11.042364, 0.0], [0.05589, 4.975131, 1.50567], [3.001927, 7.159335, 1.50567]]}, "structure_after_relaxing_A": {"symbols": ["O", "O", "O", "O", "O", "O", "O", "O", "O", "O", "O", "O", "In", "In", "Al", "Al", "Al", "Al", "Al", "Al"], "cell": [[5.843, 0.0, 0.0], [-2.785182, 12.134466, 0.0], [0.0, 0.0, 3.028688]], "positions": [[0.166171, 1.767781, 0.0], [2.768907, 1.906487, 0.0], [0.164094, 5.817549, -0.0], [2.893723, 6.316916, 0.0], [0.288911, 10.227979, -0.0], [2.891647, 10.366685, -0.0], [4.336284, 0.097784, 1.514344], [1.441329, 3.763729, 1.514344], [4.374392, 4.064036, 1.514344], [-1.316574, 8.07043, 1.514344], [1.616489, 8.370737, 1.514344], [-1.278466, 12.036682, 1.514344], [2.96319, 4.109505, -0.0], [0.094628, 8.02496, 0.0], [1.335106, 1.760518, 1.514344], [1.722712, 10.373948, 1.514344], [4.375099, 1.023128, 0.0], [-1.317282, 11.111338, -0.0], [0.052163, 4.888074, 1.514344], [3.005655, 7.246391, 1.514344]]}}], "superlattice": {"thicknesses_A": {"β-Al₁.₅In₀.₅O₃": 10.6, "β-Ga₂O₃": 10.5}, "atoms_held": [2, 5, 9, 12, 16, 19, 22, 25, 29, 32, 36, 39, 44, 47, 50, 53, 58, 61, 64, 67, 71, 74, 78, 81, 85, 88, 93, 96, 100, 103, 107, 110, 113, 116, 121, 124, 127, 130, 135, 138], "structure_before_relaxing_A": {"symbols": ["O", "O", "O", "O", "O", "O", "O", "O", "O", "O", "O", "O", "O", "O", "O", "O", "O", "O", "O", "O", "O", "O", "O", "O", "O", "O", "O", "O", "O", "O", "O", "O", "O", "O", "O", "O", "O", "O", "O", "O", "O", "O", "In", "In", "In", "In", "In", "In", "In", "Al", "Al", "Al", "Al", "Al", "Al", "Al", "Al", "Al", "Al", "Al", "Al", "Al", "Al", "Al", "Al", "Al", "Al", "Al", "Al", "Al", "O", "O", "O", "O", "O", "O", "O", "O", "O", "O", "O", "O", "O", "O", "O", "O", "O", "O", "O", "O", "O", "O", "O", "O", "O", "O", "O", "O", "O", "O", "O", "O", "O", "O", "O", "O", "O", "O", "O", "O", "O", "O", "Ga", "Ga", "Ga", "Ga", "Ga", "Ga", "Ga", "Ga", "Ga", "Ga", "Ga", "Ga", "Ga", "Ga", "Ga", "Ga", "Ga", "Ga", "Ga", "Ga", "Ga", "Ga", "Ga", "Ga", "Ga", "Ga", "Ga", "Ga"], "cell": [[5.843, 0.0, 0.0], [-2.785182, 12.134466, 0.0], [0.0, 0.0, 21.149814]], "positions": [[0.166171, 1.767781, 0.0], [0.166171, 1.767781, 3.028688], [0.166171, 1.767781, 6.057376], [0.166171, 1.767781, 9.086064], [2.768907, 1.906487, 3.028688], [2.768907, 1.906487, 6.057376], [2.768907, 1.906487, 9.086064], [0.164094, 5.817549, 0.0], [0.164094, 5.817549, 3.028688], [0.164094, 5.817549, 6.057376], [0.164094, 5.817549, 9.086064], [2.893723, 6.316916, 3.028688], [2.893723, 6.316916, 6.057376], [2.893723, 6.316916, 9.086064], [0.288911, 10.227979, 0.0], [0.288911, 10.227979, 3.028688], [0.288911, 10.227979, 6.057376], [0.288911, 10.227979, 9.086064], [2.891647, 10.366685, 3.028688], [2.891647, 10.366685, 6.057376], [2.891647, 10.366685, 9.086064], [4.336284, 0.097784, 1.514344], [4.336284, 0.097784, 4.543032], [4.336284, 0.097784, 7.57172], [1.441329, 3.763729, 1.514344], [1.441329, 3.763729, 4.543032], [1.441329, 3.763729, 7.57172], [1.441329, 3.763729, 10.600408], [4.374392, 4.064036, 1.514344], [4.374392, 4.064036, 4.543032], [4.374392, 4.064036, 7.57172], [-1.316574, 8.07043, 1.514344], [-1.316574, 8.07043, 4.543032], [-1.316574, 8.07043, 7.57172], [-1.316574, 8.07043, 10.600408], [1.616489, 8.370737, 1.514344], [1.616489, 8.370737, 4.543032], [1.616489, 8.370737, 7.57172], [-1.278466, 12.036682, 1.514344], [-1.278466, 12.036682, 4.543032], [-1.278466, 12.036682, 7.57172], [-1.278466, 12.036682, 10.600408], [2.96319, 4.109505, 0.0], [2.96319, 4.109505, 3.028688], [2.96319, 4.109505, 6.057376], [2.96319, 4.109505, 9.086064], [0.094628, 8.02496, 3.028688], [0.094628, 8.02496, 6.057376], [0.094628, 8.02496, 9.086064], [1.335106, 1.760518, 1.514344], [1.335106, 1.760518, 4.543032], [1.335106, 1.760518, 7.57172], [1.722712, 10.373948, 1.514344], [1.722712, 10.373948, 4.543032], [1.722712, 10.373948, 7.57172], [1.722712, 10.373948, 10.600408], [4.375099, 1.023128, 0.0], [4.375099, 1.023128, 3.028688], [4.375099, 1.023128, 6.057376], [4.375099, 1.023128, 9.086064], [-1.317282, 11.111338, 3.028688], [-1.317282, 11.111338, 6.057376], [-1.317282, 11.111338, 9.086064], [0.052163, 4.888074, 1.514344], [0.052163, 4.888074, 4.543032], [0.052163, 4.888074, 7.57172], [3.005655, 7.246391, 1.514344], [3.005655, 7.246391, 4.543032], [3.005655, 7.246391, 7.57172], [3.005655, 7.246391, 10.600408], [0.18099, 1.970762, 12.107466], [0.18099, 1.970762, 15.121582], [0.18099, 1.970762, 18.135698], [2.820642, 2.111223, 12.107466], [2.820642, 2.111223, 15.121582], [2.820642, 2.111223, 18.135698], [2.820642, 2.111223, 0.0], [0.118287, 6.02848, 12.107466], [0.118287, 6.02848, 15.121582], [0.118287, 6.02848, 18.135698], [2.93953, 6.105985, 12.107466], [2.93953, 6.105985, 15.121582], [2.93953, 6.105985, 18.135698], [2.93953, 6.105985, 0.0], [0.237175, 10.023243, 12.107466], [0.237175, 10.023243, 15.121582], [0.237175, 10.023243, 18.135698], [2.876828, 10.163704, 12.107466], [2.876828, 10.163704, 15.121582], [2.876828, 10.163704, 18.135698], [2.876828, 10.163704, 0.0], [4.332121, 0.038752, 10.600408], [4.332121, 0.038752, 13.614524], [4.332121, 0.038752, 16.62864], [4.332121, 0.038752, 19.642756], [1.629766, 3.95601, 13.614524], [1.629766, 3.95601, 16.62864], [1.629766, 3.95601, 19.642756], [4.269419, 4.096471, 10.600408], [4.269419, 4.096471, 13.614524], [4.269419, 4.096471, 16.62864], [4.269419, 4.096471, 19.642756], [-1.211602, 8.037995, 13.614524], [-1.211602, 8.037995, 16.62864], [-1.211602, 8.037995, 19.642756], [1.428051, 8.178456, 10.600408], [1.428051, 8.178456, 13.614524], [1.428051, 8.178456, 16.62864], [1.428051, 8.178456, 19.642756], [-1.274304, 12.095713, 13.614524], [-1.274304, 12.095713, 16.62864], [-1.274304, 12.095713, 19.642756], [3.043526, 4.144857, 12.107466], [3.043526, 4.144857, 15.121582], [3.043526, 4.144857, 18.135698], [0.014292, 7.989609, 12.107466], [0.014292, 7.989609, 15.121582], [0.014292, 7.989609, 18.135698], [0.014292, 7.989609, 0.0], [1.406883, 1.922376, 10.600408], [1.406883, 1.922376, 13.614524], [1.406883, 1.922376, 16.62864], [1.406883, 1.922376, 19.642756], [1.650934, 10.212089, 13.614524], [1.650934, 10.212089, 16.62864], [1.650934, 10.212089, 19.642756], [4.401121, 1.091081, 12.107466], [4.401121, 1.091081, 15.121582], [4.401121, 1.091081, 18.135698], [-1.343304, 11.043385, 12.107466], [-1.343304, 11.043385, 15.121582], [-1.343304, 11.043385, 18.135698], [-1.343304, 11.043385, 0.0], [0.049287, 4.976152, 10.600408], [0.049287, 4.976152, 13.614524], [0.049287, 4.976152, 16.62864], [0.049287, 4.976152, 19.642756], [3.00853, 7.158314, 13.614524], [3.00853, 7.158314, 16.62864], [3.00853, 7.158314, 19.642756]]}, "structure_after_relaxing_A": {"symbols": ["O", "O", "O", "O", "O", "O", "O", "O", "O", "O", "O", "O", "O", "O", "O", "O", "O", "O", "O", "O", "O", "O", "O", "O", "O", "O", "O", "O", "O", "O", "O", "O", "O", "O", "O", "O", "O", "O", "O", "O", "O", "O", "In", "In", "In", "In", "In", "In", "In", "Al", "Al", "Al", "Al", "Al", "Al", "Al", "Al", "Al", "Al", "Al", "Al", "Al", "Al", "Al", "Al", "Al", "Al", "Al", "Al", "Al", "O", "O", "O", "O", "O", "O", "O", "O", "O", "O", "O", "O", "O", "O", "O", "O", "O", "O", "O", "O", "O", "O", "O", "O", "O", "O", "O", "O", "O", "O", "O", "O", "O", "O", "O", "O", "O", "O", "O", "O", "O", "O", "Ga", "Ga", "Ga", "Ga", "Ga", "Ga", "Ga", "Ga", "Ga", "Ga", "Ga", "Ga", "Ga", "Ga", "Ga", "Ga", "Ga", "Ga", "Ga", "Ga", "Ga", "Ga", "Ga", "Ga", "Ga", "Ga", "Ga", "Ga"], "cell": [[5.843, 0.0, 0.0], [-2.785182, 12.134466, 0.0], [0.0, 0.0, 21.149814]], "positions": [[0.136047, 1.821423, 0.081346], [0.155143, 1.784848, 3.047167], [0.166171, 1.767781, 6.057376], [0.131209, 1.823447, 9.021014], [2.76917, 1.92605, 3.035123], [2.768907, 1.906487, 6.057376], [2.79067, 1.939038, 9.035523], [0.155361, 5.986208, 0.070464], [0.180332, 5.829212, 3.050145], [0.164094, 5.817549, 6.057376], [0.1483, 5.842405, 9.027691], [2.935769, 6.351034, 3.014641], [2.893723, 6.316916, 6.057376], [2.929595, 6.346598, 9.090017], [0.264261, 10.067471, 0.061634], [0.281435, 10.209435, 3.028825], [0.288911, 10.227979, 6.057376], [0.274829, 10.192784, 9.09402], [2.890013, 10.32427, 3.037148], [2.891647, 10.366685, 6.057376], [2.885301, 10.308087, 9.070687], [4.325022, 0.058328, 1.538371], [4.336284, 0.097784, 4.543032], [4.332431, 0.074506, 7.559474], [1.461389, 3.806968, 1.499939], [1.441329, 3.763729, 4.543032], [1.460239, 3.775001, 7.585368], [1.564483, 3.880757, 10.704837], [4.416412, 4.081284, 1.503513], [4.374392, 4.064036, 4.543032], [4.369498, 4.063344, 7.58632], [-1.250589, 8.060176, 1.374467], [-1.316574, 8.07043, 4.543032], [-1.318433, 8.096792, 7.585151], [-1.285808, 8.028094, 10.756421], [1.554455, 8.310679, 1.449126], [1.616489, 8.370737, 4.543032], [1.597204, 8.364165, 7.583073], [-1.283601, 12.074888, 1.582774], [-1.278466, 12.036682, 4.543032], [-1.283187, 12.038099, 7.570194], [-1.278085, 12.04052, 10.537507], [3.028553, 4.121375, -0.038291], [2.979568, 4.141428, 3.009258], [2.96319, 4.109505, 6.057376], [2.996779, 4.156866, 9.134651], [0.076961, 8.002975, 2.9887], [0.094628, 8.02496, 6.057376], [0.055805, 7.999794, 9.14518], [1.342549, 1.804667, 1.558336], [1.335106, 1.760518, 4.543032], [1.349807, 1.780213, 7.550128], [1.670894, 10.30848, 1.557308], [1.722712, 10.373948, 4.543032], [1.715946, 10.343056, 7.553713], [1.673577, 10.290309, 10.552654], [4.372697, 1.023242, 0.055875], [4.369275, 1.027518, 3.033828], [4.375099, 1.023128, 6.057376], [4.369249, 1.020037, 9.053238], [-1.327889, 11.093398, 3.049209], [-1.317282, 11.111338, 6.057376], [-1.332724, 11.077661, 9.056109], [0.077894, 4.944153, 1.5152], [0.052163, 4.888074, 4.543032], [0.055805, 4.873026, 7.553882], [3.023226, 7.279417, 1.493506], [3.005655, 7.246391, 4.543032], [3.00368, 7.262256, 7.570227], [2.999504, 7.217137, 10.640443], [0.176792, 1.901379, 12.094122], [0.18099, 1.970762, 15.121582], [0.178261, 1.916582, 18.140556], [2.805725, 2.076167, 12.118269], [2.820642, 2.111223, 15.121582], [2.808355, 2.095105, 18.137629], [2.791505, 1.936204, 0.0714], [0.14272, 6.060707, 12.110974], [0.118287, 6.02848, 15.121582], [0.146441, 6.061082, 18.120959], [2.919793, 6.130897, 12.043999], [2.93953, 6.105985, 15.121582], [2.941314, 6.118955, 18.156458], [2.933065, 6.257797, 0.068063], [0.256022, 10.052031, 12.061017], [0.237175, 10.023243, 15.121582], [0.240658, 10.03709, 18.140113], [2.83242, 10.246599, 12.040676], [2.876828, 10.163704, 15.121582], [2.863524, 10.174642, 18.158019], [2.844069, 10.246674, 0.079767], [4.326388, 0.043961, 10.53718], [4.321774, 0.040502, 13.614372], [4.332121, 0.038752, 16.62864], [4.325249, 0.077813, 19.709127], [1.623223, 3.955997, 13.623103], [1.629766, 3.95601, 16.62864], [1.563785, 3.903585, 19.556372], [4.310676, 4.046349, 10.756133], [4.268547, 4.117404, 13.63552], [4.269419, 4.096471, 16.62864], [4.344746, 4.07844, 19.497995], [-1.22444, 8.045847, 13.641486], [-1.211602, 8.037995, 16.62864], [-1.18453, 8.050611, 19.623915], [1.549241, 8.28258, 10.681149], [1.433541, 8.189349, 13.620565], [1.428051, 8.178456, 16.62864], [1.432137, 8.212284, 19.648834], [-1.277574, 12.072158, 13.60192], [-1.274304, 12.095713, 16.62864], [-1.278325, 12.057055, 19.659383], [3.017135, 4.121132, 12.168031], [3.043526, 4.144857, 15.121582], [3.032431, 4.126749, 18.092137], [0.02397, 8.038222, 12.164347], [0.014292, 7.989609, 15.121582], [0.026692, 8.016381, 18.11616], [0.050229, 8.027809, -0.039225], [1.356435, 1.83434, 10.556674], [1.401542, 1.889172, 13.601283], [1.406883, 1.922376, 16.62864], [1.34363, 1.854991, 19.682035], [1.662223, 10.233379, 13.595232], [1.650934, 10.212089, 16.62864], [1.654571, 10.261411, 19.684827], [4.380515, 1.05762, 12.077764], [4.401121, 1.091081, 15.121582], [4.381201, 1.075764, 18.155645], [-1.347354, 11.038309, 12.076247], [-1.343304, 11.043385, 15.121582], [-1.348963, 11.04071, 18.135703], [-1.341064, 11.052425, 0.052495], [0.041967, 4.953797, 10.6442], [0.049803, 4.989385, 13.610985], [0.049287, 4.976152, 16.62864], [0.062649, 5.024399, 19.630446], [3.006385, 7.14016, 13.594485], [3.00853, 7.158314, 16.62864], [3.020805, 7.207784, 19.646228]]}}, "run_times": ["r²SCAN relaxation of a strained layer in the DFT code, 2 runs (20 atoms): 19 to 32 s each on 16 vCPUs (AMD EPYC).", "r²SCAN bands and permittivity of a strained layer in the DFT code, 2 runs (20 atoms): 54 to 199 s each on 16 vCPUs (AMD EPYC, Intel Xeon).", "r²SCAN, HSE06, dielectric-dependent hybrid and spin–orbit levels of a strained layer in the DFT code, 2 runs (20 atoms): 51 to 121 s each on 16 vCPUs (AMD EPYC).", "r²SCAN relaxation of the superlattice (140 atoms): 245 s on 16 vCPUs (Intel Xeon)."]}